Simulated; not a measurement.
{"formula": "Cu2AuBr8", "space_group": "C2/m", "property": "electric field gradients and quadrupole couplings", "method": {"name": "r²SCAN+U+rVV10 (U = 3 eV on Cu)", "program": "dft", "known_error": "These runs use the DFT code's usual PAW data, as the ground state did."}, "notes": ["The gradients are for atoms at rest. Vzz is the tensor's principal value of largest size. A coupling is the size of eQVzz/h, for the isotope's tabulated quadrupole moment Q (Stone, IAEA, INDC(NDS)-0833, 2021). A site's number counts its element's sites in the structure's order.", "Spin–orbit coupling is left out, which can move the gradients at and beside Au. In our tests it moved some heavy elements' by next to nothing, and Bi's in Bi₂Se₃ by over half.", "The gradients are those of the magnetic state, whose order, uneven filling of the orbitals or slight distortion can give a site a gradient or an asymmetry that the structure's symmetry forbids. Where it makes a site's atoms differ, the largest is given. An NQR line leaves out the hyperfine field of that order, which would split it.", "The remaining notes are on the crystal's structure and ground state.", "r²SCAN+U+rVV10 can choose the wrong magnetic order, or give one to a crystal that really has none."], "caution": "The crystal's structure or ground state is in some doubt; see the notes after the results.", "values": {"sites": {"Cu": {"Vzz_1e21_V_per_m2": -10.3, "asymmetry": 0.65, "isotope": "63Cu", "quadrupole_coupling_size_MHz": 54.6, "highest_NQR_line_MHz": 29.2}, "Au": {"Vzz_1e21_V_per_m2": -6.17, "asymmetry": 0.03, "Vzz_axis": "at 85° to its shortest bond (to Br)", "isotope": "197Au", "quadrupole_coupling_size_MHz": 81.6, "highest_NQR_line_MHz": 40.8}, "Br1": {"Vzz_1e21_V_per_m2": 41.2, "asymmetry": 0.28, "isotope": "79Br", "quadrupole_coupling_size_MHz": 307, "highest_NQR_line_MHz": 156}, "Br2": {"Vzz_1e21_V_per_m2": 78.6, "asymmetry": 0.41, "isotope": "79Br", "quadrupole_coupling_size_MHz": 587, "highest_NQR_line_MHz": 301}, "Br3": {"Vzz_1e21_V_per_m2": 51.2, "asymmetry": 0.42, "isotope": "79Br", "quadrupole_coupling_size_MHz": 382, "highest_NQR_line_MHz": 197}}}, "structure": {"cell": {"a": 11.556, "b": 9.684, "c": 6.042, "beta": 102.88}, "sites": [["Cu", "4i", 0.2261, 0, 0.7089], ["Au", "2a", 0, 0, 0], ["Br", "4i", 0.2677, 0, 0.3514], ["Br", "4i", 0.4356, 0, 0.8007], ["Br", "8j", 0.0986, 0.1787, 0.8156]], "relaxed_in": "r²SCAN+U+rVV10 (U = 3 eV on Cu)", "starting_structure": "a calculated one from the Alexandria database"}, "ground_state": {"method": "r²SCAN+U+rVV10", "program": "dft", "energy_above_hull_meV_per_atom": 111, "magnetic_order": "ferromagnetic", "kind_of_order_is_decided_in_this_method": false}, "notes_on_the_results": {"notes": ["By Löwdin's projections in the DFT code, Au's d orbitals hold 9.37 electrons, and dxy + dx²−y² − (dxz + dyz)/2 − dz² is −0.49, with z along the axis of Vzz. These counts move charge from anions to cations, so they compare only between sites with like neighbours, and to about 0.03 electron. A positive imbalance makes Vzz more positive, but uneven p orbitals, which aren't counted, often outweigh it.", "The gradient at Au is less sure than the known error says. Those of linear gold(I) were 11 to 38% too small, and those of square-planar gold(III) up to 1.9 mm/s off, most of all where the measured one is near zero.", "The remaining notes are on the crystal's structure and ground state.", "The magnetic order is undecided, since the lowest states are too close to rank with confidence.", "The gap depends on the order: in r²SCAN+U+rVV10 and on the same k-points, another state, with opposed spins and no net moment, has a gap that is 0.07 eV wider.", "The electrons with a U may settle in several states, and this is the lowest that a search found in this cell.", "Where a spin is spread over several atoms, as here, the gap in r²SCAN+U+rVV10 was mostly from a tenth to nearly all of HSE06's in our tests."]}, "run_times": {"this_property": ["r²SCAN+U+rVV10 single point with electric field gradients (11 atoms, 144 k-points, spin-polarised): 51 s on 4 vCPUs (Intel Xeon).", "r²SCAN+U+rVV10 single point (11 atoms, 144 k-points, spin-polarised): 37 s on 16 vCPUs (Intel Xeon).", "Together these used 13 vCPU-minutes."]}}